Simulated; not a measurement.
{"formula": "MgB2C2", "space_group": "Cmce", "property": "Seebeck coefficient against doping and temperature", "of": {"carriers": "electrons"}, "method": {"name": "Boltzmann equation at a constant relaxation time, on HSE06's bands with spin–orbit coupling, as our own script fitted them to its levels and r²SCAN's", "program": "The DFT code and BoltzTraP2 26.3.1"}, "notes": ["BoltzTraP2 interpolated the bands from 461 k-points that symmetry leaves distinct, and misses further points near the edges by about 4 meV.", "Each mass is that of one parabolic band with as many electrons and the same conductivity or Seebeck coefficient.", "The values without an axis are for grains of all orientations side by side.", "While one sign of carrier conducts, the coefficient depends on how the relaxation time changes with energy, and not on its length. The second set of values has scattering in proportion to the density of states, which in doped crystals missed measurements by more, nearly always falling short, and sometimes had the wrong sign.", "Doping only moves the Fermi level in the static crystal's bands, which is crude at 10²¹ per cm³. Phonon drag and polarons are left out, and whether the crystal can be so doped or so heated isn't calculated.", "The remaining notes are on the crystal's structure and ground state.", "The gap in r²SCAN is typically 20 to 30% too narrow, by our tests."], "caution": "Some of these results are doubtful; see the notes after them.", "structure": {"cell": {"a": 10.881, "b": 9.429, "c": 7.413}, "sites": [["Mg", "8d", 0.1523, 0, 0], ["Mg", "8f", 0, 0.221, 0.4893], ["B", "8e", 0.25, 0.0941, 0.25], ["B", "8f", 0, 0.0883, 0.2242], ["B", "16g", 0.1278, 0.1592, 0.7448], ["C", "8e", 0.25, 0.4267, 0.25], ["C", "8f", 0, 0.0795, 0.7696], ["C", "16g", 0.1245, 0.1746, 0.2238]], "relaxed_in": "r²SCAN", "starting_structure": "a calculated one from the Materials Project"}, "values": {"net_doping_per_cm3": [1e+18, 1e+19, 1e+20, 1e+21], "seebeck_coefficient_microvolt_per_K": {"300 K": [-541, -345, -164, -75], "600 K": [-660, -462, -273, -124], "900 K": [-728, -530, -335, -160]}, "seebeck_coefficient_with_scattering_by_density_of_states_microvolt_per_K": {"300 K": [-465, -273, -102, -35], "600 K": [-568, -370, -182, -69], "900 K": [-640, -442, -251, -110]}, "seebeck_coefficient_by_axis_microvolt_per_K": {"a": {"300 K": [-538, -341, -155, -60], "600 K": [-641, -443, -252, -109], "900 K": [-708, -510, -316, -148]}, "b": {"300 K": [-550, -355, -183, -91], "600 K": [-690, -492, -302, -132], "900 K": [-747, -549, -352, -163]}, "c": {"300 K": [-540, -345, -169, -84], "600 K": [-676, -479, -291, -143], "900 K": [-751, -553, -358, -181]}}, "conductivity_over_relaxation_time_1e18_per_ohm_m_s": {"300 K": [0.05, 0.5, 5.1, 42], "600 K": [0.046, 0.46, 4.5, 40], "900 K": [0.042, 0.42, 4.2, 38]}, "conductivity_over_relaxation_time_by_axis_1e18_per_ohm_m_s": {"a": {"300 K": [0.093, 0.93, 9.4, 59], "600 K": [0.078, 0.78, 7.5, 56], "900 K": [0.065, 0.65, 6.3, 53]}, "b": {"300 K": [0.033, 0.33, 3.4, 43], "600 K": [0.037, 0.37, 3.7, 41], "900 K": [0.038, 0.38, 3.8, 38]}, "c": {"300 K": [0.024, 0.24, 2.4, 23], "600 K": [0.024, 0.24, 2.4, 23], "900 K": [0.024, 0.24, 2.4, 24]}}, "undoped_seebeck_coefficient_microvolt_per_K": {"900 K": -12}, "undoped_seebeck_coefficient_with_scattering_by_density_of_states_microvolt_per_K": {"900 K": -327}, "undoped_seebeck_coefficient_by_axis_microvolt_per_K": {"a": {"900 K": -297}, "b": {"900 K": 308}, "c": {"900 K": -71}}, "undoped_conductivity_over_relaxation_time_1e18_per_ohm_m_s": {"900 K": 0.00022}, "undoped_conductivity_over_relaxation_time_by_axis_1e18_per_ohm_m_s": {"a": {"900 K": 0.00028}, "b": {"900 K": 0.00027}, "c": {"900 K": 0.00012}}, "undoped_carriers_of_each_sign_per_cm3": {"900 K": 2700000000000000.0}, "fermi_level_above_the_conduction_band_bottom_eV": {"300 K": [-0.09, -0.02, 0.05, 0.2], "600 K": [-0.25, -0.13, 0.0, 0.18], "900 K": [-0.44, -0.26, -0.07, 0.15]}, "conductivity_mass_in_electron_masses": {"300 K": [0.57, 0.56, 0.56, 0.68], "600 K": [0.61, 0.61, 0.62, 0.7], "900 K": [0.67, 0.67, 0.68, 0.73]}, "seebeck_mass_in_electron_masses": {"300 K": [1.4, 1.5, 1.5, 2.6], "600 K": [1.8, 1.8, 1.9, 2.3], "900 K": [2.0, 2.1, 2.1, 2.2]}, "highest_power_factor_over_relaxation_time_1e10_W_per_m_K2_s": {"300 K": 24, "600 K": 61, "900 K": 98}, "doping_at_that_power_factor_per_cm3": {"300 K": 1e+21, "600 K": 1e+21, "900 K": 1e+21}, "seebeck_coefficient_at_that_power_factor_microvolt_per_K": {"300 K": -77, "600 K": -126, "900 K": -160}, "with_a_coefficient_of_at_least_100_microvolt_per_K": {"highest_power_factor_over_relaxation_time_1e10_W_per_m_K2_s": {"300 K": 18}, "doping_at_that_power_factor_per_cm3": {"300 K": 4e+20}, "seebeck_coefficient_at_that_power_factor_microvolt_per_K": {"300 K": -100}}, "gap_of_these_bands_eV": 1.85}, "ground_state": {"method": "r²SCAN", "program": "dft", "energy_above_hull_meV_per_atom": 0, "magnetic_order": "none"}, "notes_on_the_results": {"notes": ["The bands are r²SCAN's, corrected by a fit to HSE06's own levels at 50 k-points. Near the edges the fit misses a point that is left out of it by about 14 meV, on average.", "The bands have a gap of 1.85 eV, against a gap of 1.30 eV in r²SCAN with spin–orbit coupling.", "Within 0.3 eV of their bottom, the conduction bands have minima at the zone-boundary point k = (1, 0, 0) (one valley), at the zone-boundary point k = (1, 0, 0) (one valley, 0.02 eV higher), at the zone-boundary point k = (1, 0, 0) (one valley, 0.14 eV higher) and at Γ (one valley, 0.16 eV higher). Here k is in the reciprocal axes of the conventional cell. Valleys with a barrier of under 15 meV between them count as one.", "The undoped values hang on the gap, and the coefficient above all on the assumption that electrons and holes have the same relaxation time. At 900 K they hold only for a perfect crystal, since a real one's defects can outnumber so few carriers. At 900 K the coefficient can be tens of μV/K off, since the sums count no state over 18 kT from the Fermi level. At 300 and 600 K the gap is too wide for the sums to give them.", "The highest power factor is sought among the dopings of 10¹⁷ to 10²¹ per cm³ that give the coefficient the carriers' own sign, and leave the Fermi level within 0.5 eV of the gap. At 900 K it is still rising at one of those limits. At 300 K its coefficient is under 100 μV/K in size, so the carriers' own conduction of heat would leave a poor thermoelectric."], "on_the_method": {"known_error": "In our only tests with gaps over 1 eV in r²SCAN, on three oxides and TiCoSb, whose gaps reach 2.2 eV, it fell short of all 14 measured coefficients, typically by a third."}}, "run_times": {"this_property": ["r²SCAN+SOC single point with band energies, 13 runs (40 atoms, 32 k-points): from 24 s (bands at 8 k-points) to 80 s (bands at 72 k-points) on 16 vCPUs (AMD EPYC), summing to 12 min.", "Gaussian-process model of a hybrid's correction to the bands, 4 runs: 2 to 4 s each on 4 vCPUs, summing to 11 s.", "HSE06+SOC single point with band energies, 7 runs (40 atoms, 3×3×3 k-mesh, bands at 6 k-points, light settings): 3.9 to 5.2 min each on 16 vCPUs (AMD EPYC), summing to 32 min.", "BoltzTraP2, band interpolation and Boltzmann transport (40 atoms, 15 bands, 461 irreducible k-points): 16 s on 4 vCPUs (Intel Xeon).", "BoltzTraP2, band interpolation and search for valleys (40 atoms, 15 bands, 461 irreducible k-points): 12 s on 4 vCPUs (Intel Xeon).", "Together these used 12 vCPU-hours."]}}